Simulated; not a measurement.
{"formula": "Sr4Mg3Ag2", "space_group": "C2/m", "property": "Bader charges", "method": {"name": "r²SCAN, with Bader's analysis of the density", "program": "our DFT code", "known_error": "In our tests on over 100 crystals, our DFT code's and VASP's mean charges of an element differed by 0.01 e in the median, and by about 0.3 e at most, in perchlorates, where our DFT code's match a calculation with all the electrons."}, "notes": ["Sites are numbered by element in the order of the structure's list, and are given only where an element's atoms differ by 0.05 e or more.", "A Bader charge is not an oxidation state: in a salt it's usually smaller, and in an alloy it also counts how the atoms share the space.", "Our own script averages the atoms' charges, and gives any maximum of the density on a bond between two like atoms of a non-metal or metalloid to those atoms.", "Electrons between the atoms, as in an electride, count as an atom's unless the density has a maximum there."], "values": {"mean_charges_e": {"Sr": 1.11, "Mg": 0.12, "Ag": -2.41}, "charges_of_unlike_sites_e": {"Mg1": 0.78, "Mg2": -0.21}, "mean_basin_volumes_Å3": {"Sr": 28.3, "Mg": 30.6, "Ag": 48.8}}, "structure": {"cell": {"a": 17.671, "b": 4.484, "c": 8.121, "beta": 109.91}, "sites": [["Sr", "4i", 0.2307, 0, 0.189], ["Sr", "4i", 0.4201, 0, 0.6352], ["Mg", "2a", 0, 0, 0], ["Mg", "4i", 0.0918, 0, 0.7253], ["Ag", "4i", 0.4024, 0, 0.0519]], "relaxed_in": "r²SCAN", "starting_structure": "a calculated one from the Alexandria database"}, "ground_state": {"method": "r²SCAN", "program": "our DFT code", "energy_above_hull_meV_per_atom": 53, "magnetic_order": "none"}, "run_times": {"this_property": ["Our DFT code, r²SCAN single point with Bader charges (9 atoms, 405 k-points): 17 s on 16 vCPUs (AMD EPYC)."]}}